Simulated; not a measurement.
{"material": "amorphous Ca₀.₆Ta₀.₄O₁.₆ on GaN", "family": "amorphous insulators on GaN and silicon carbide", "design": {"channel": "GaN", "host": "Ca", "guest": "Ta", "share": 0.4, "nitrogen": 0}, "what": "one cell of amorphous Ca₀.₆Ta₀.₄O₁.₆", "formula": "Ca24Ta16O64", "method": "Quenched from the melt with the learned potential PET-MAD, which also gave the vibrations, and relaxed with its cell in r²SCAN (our DFT code). The gap with vibrations is from one snapshot, so its difference from the gap at rest is noisy. A gap is at Γ. It passes over one filled level for every 20 anions, and up to as many empty ones that are spread over fewer than ten atoms. The optical permittivity is from r²SCAN in VASP.", "check_against_measurements": {"summary": "Barriers for holes were compared with 18 photoemission values from three groups, mostly of simple oxides on GaN. A change of insulator within one group's values was 0.63 eV off, against 1.03 eV for predicting no change, but among the metal oxides alone it was hardly better than predicting no change. Barriers for electrons failed the same check (1.6 eV off, no better than no change), and oxynitrides, the interface's own dipole and the other properties are unchecked.", "properties": {"barrier for holes": {"bar": "missed, with an error in a change of 0.63 eV, where 0.5 was allowed and predicting no change gives 1.03", "least_change_taken_as_resolved": "0.65 eV"}}, "failed": {"barrier for electrons": "an error in a change of 1.63 eV, against a bar of 0.50 and 1.60 for predicting no change"}}, "known_limit": "Against 12 measured cases on GaN and SiC, ten of this method's conduction edges were within about 0.8 eV, as often high as low. MgO's was about 3 eV too low, and that of an oxide of Al and Ti 1.5 eV too high. So a change in the barrier for electrons between insulators was no better than predicting none.", "caveats": ["By our own rule, a cell is partly crystallised if its cations' strongest Bragg peak is over half a perfect crystal's. Glassy ones have 0.15 to 0.4 of it, and some lie between.", "The hybrid's gaps of these glasses can miss those of real films by about 2 eV either way. Silica's is 9.9 eV against a measured 8.9 (Afanas'ev and Stesmans, 2000), and MgO's barriers on GaN are 2.3 eV for holes and 0.1 for electrons, against a measured 1.2 and 2.8 (Supardan and colleagues, 2019)."], "quench_ps": 14.7, "partly_crystallised": false, "density_g_cm3": 5.046, "optical_permittivity_zz": 3.223, "gap_ev": {"r2scan": 4.324, "hse06": 5.299, "dielectric_dependent_pbe0": 6.59, "dielectric_dependent_pbe0_with_vibrations": 6.449}, "cations": {"Ca": {"anions_around": 5.917, "median_bond_angstrom": 2.378}, "Ta": {"anions_around": 5.25, "median_bond_angstrom": 1.926}}, "largest_force_left_ev_angstrom": 0.193, "structure_from_learned_potential": {"lattice_angstrom": [[11.82, 0.0, 0.0], [0.0, 11.82, 0.0], [0.0, 0.0, 11.82]], "sites_fractional": [["Ca", 0.4375, 0.0309, 0.7358], ["Ca", 0.6423, 0.5709, 0.0388], ["O", 0.422, 0.9952, 0.9233], ["Ta", 0.046, 0.8971, 0.3985], ["O", 0.1016, 0.8101, 0.7706], ["O", 0.8951, 0.4132, 0.7123], ["O", 0.5162, 0.1803, 0.6356], ["Ta", 0.1121, 0.6767, 0.8924], ["O", 0.5647, 0.6082, 0.2132], ["Ta", 0.5658, 0.117, 0.4975], ["Ca", 0.9519, 0.2247, 0.716], ["O", 0.5328, 0.7695, 0.6789], ["Ta", 0.4435, 0.818, 0.5324], ["Ta", 0.7239, 0.2498, 0.9523], ["Ca", 0.0279, 0.6072, 0.4002], ["Ca", 0.9136, 0.8042, 0.1206], ["O", 0.1292, 0.1877, 0.1421], ["O", 0.0136, 0.3248, 0.3135], ["O", 0.6864, 0.4916, 0.7664], ["O", 0.8873, 0.8853, 0.4566], ["O", 0.1227, 0.8562, 0.5274], ["Ca", 0.1362, 0.3952, 0.1287], ["Ca", 0.6944, 0.8435, 0.5701], ["O", 0.3318, 0.6267, 0.2473], ["Ta", 0.4256, 0.5056, 0.2152], ["O", 0.6432, 0.235, 0.4315], ["O", 0.3143, 0.7744, 0.0428], ["Ta", 0.3618, 0.9257, 0.051], ["Ta", 0.8906, 0.5016, 0.1899], ["O", 0.3116, 0.8907, 0.6472], ["O", 0.5781, 0.243, 0.8875], ["O", 0.6921, 0.0067, 0.4642], ["O", 0.1839, 0.5694, 0.9879], ["O", 0.0586, 0.7594, 0.0128], ["Ca", 0.9486, 0.7565, 0.6529], ["O", 0.9186, 0.586, 0.5645], ["Ca", 0.889, 0.4518, 0.9133], ["Ta", 0.2208, 0.7515, 0.6554], ["O", 0.3673, 0.3334, 0.8303], ["O", 0.9986, 0.5976, 0.8214], ["O", 0.2576, 0.1219, 0.7237], ["O", 0.4835, 0.5253, 0.6675], ["Ta", 0.7969, 0.5122, 0.6391], ["Ca", 0.9289, 0.203, 0.1682], ["O", 0.5604, 0.7475, 0.4476], ["O", 0.1641, 0.9684, 0.3068], ["O", 0.7308, 0.6676, 0.656], ["Ca", 0.4408, 0.3097, 0.0082], ["O", 0.8171, 0.8882, 0.7124], ["O", 0.845, 0.1588, 0.5668], ["O", 0.119, 0.6512, 0.5914], ["O", 0.5163, 0.96, 0.574], ["O", 0.8357, 0.599, 0.0775], ["Ca", 0.3585, 0.501, 0.506], ["O", 0.3252, 0.3773, 0.1783], ["Ca", 0.5455, 0.3457, 0.7291], ["Ca", 0.5934, 0.046, 0.0356], ["O", 0.2573, 0.6694, 0.7931], ["O", 0.5516, 0.6489, 0.8856], ["O", 0.1875, 0.9724, 0.0099], ["Ca", 0.0688, 0.4766, 0.6597], ["O", 0.4438, 0.1071, 0.4031], ["O", 0.2644, 0.3641, 0.6061], ["Ca", 0.4748, 0.7735, 0.2683], ["O", 0.0394, 0.7748, 0.2944], ["O", 0.951, 0.3826, 0.0846], ["O", 0.1769, 0.4715, 0.4243], ["O", 0.113, 0.3232, 0.792], ["O", 0.0131, 0.0565, 0.4325], ["Ca", 0.6596, 0.2455, 0.2403], ["Ta", 0.8345, 0.9709, 0.846], ["Ca", 0.1482, 0.9903, 0.8254], ["Ta", 0.1236, 0.323, 0.4265], ["O", 0.4795, 0.4498, 0.3548], ["O", 0.0482, 0.5455, 0.2121], ["O", 0.8269, 0.1486, 0.3237], ["O", 0.8326, 0.8753, 0.9673], ["O", 0.7155, 0.3978, 0.0028], ["O", 0.5017, 0.8987, 0.1222], ["O", 0.3682, 0.8678, 0.4049], ["O", 0.3154, 0.0279, 0.1685], ["O", 0.723, 0.4424, 0.5228], ["Ca", 0.6678, 0.544, 0.3621], ["Ca", 0.2746, 0.0296, 0.4629], ["Ca", 0.8393, 0.3176, 0.4324], ["Ta", 0.5825, 0.6277, 0.7338], ["O", 0.5134, 0.1935, 0.1347], ["O", 0.4667, 0.4919, 0.0534], ["O", 0.7128, 0.0666, 0.8749], ["O", 0.9708, 0.05, 0.8213], ["O", 0.7508, 0.1652, 0.0855], ["O", 0.9883, 0.9913, 0.1592], ["Ca", 0.3642, 0.1988, 0.2544], ["Ca", 0.372, 0.6159, 0.9418], ["O", 0.028, 0.3134, 0.551], ["O", 0.8531, 0.5929, 0.3204], ["Ca", 0.1707, 0.6878, 0.1595], ["Ta", 0.2527, 0.2813, 0.7379], ["Ta", 0.8485, 0.0586, 0.4499], ["Ta", 0.1406, 0.0332, 0.153], ["O", 0.3406, 0.6875, 0.5628], ["O", 0.7772, 0.3969, 0.2558], ["O", 0.854, 0.2647, 0.8707], ["O", 0.2298, 0.2099, 0.4011]]}, "structure_after_r2scan": {"lattice_angstrom": [[12.032, 0.145, 0.394], [0.145, 12.054, 0.106], [0.394, 0.106, 11.09]], "sites_fractional": [["Ca", 0.3817, 0.0091, 0.6936], ["Ca", 0.6528, 0.567, 0.0215], ["O", 0.3543, 0.9474, 0.8788], ["Ta", 0.0458, 0.9111, 0.385], ["O", 0.0931, 0.7888, 0.753], ["O", 0.8967, 0.4054, 0.6928], ["O", 0.4545, 0.1616, 0.6003], ["Ta", 0.1082, 0.6642, 0.8857], ["O", 0.5628, 0.5834, 0.2121], ["Ta", 0.5677, 0.1235, 0.4861], ["Ca", 0.9713, 0.2144, 0.7498], ["O", 0.5277, 0.7809, 0.6691], ["Ta", 0.4517, 0.7958, 0.5036], ["Ta", 0.6989, 0.2503, 0.9636], ["Ca", 0.0128, 0.6412, 0.4069], ["Ca", 0.8957, 0.7666, 0.1361], ["O", 0.1211, 0.2056, 0.1314], ["O", 0.9848, 0.2995, 0.3611], ["O", 0.731, 0.5518, 0.8169], ["O", 0.8799, 0.9014, 0.476], ["O", 0.0908, 0.8098, 0.5137], ["Ca", 0.1442, 0.4073, 0.1243], ["Ca", 0.6877, 0.8568, 0.5655], ["O", 0.3244, 0.596, 0.2554], ["Ta", 0.4266, 0.4927, 0.1892], ["O", 0.6277, 0.264, 0.4808], ["O", 0.3263, 0.777, 0.0702], ["Ta", 0.3521, 0.9292, 0.0422], ["Ta", 0.893, 0.5056, 0.2038], ["O", 0.2971, 0.8644, 0.5997], ["O", 0.6042, 0.2954, 0.8393], ["O", 0.6948, 0.0375, 0.5324], ["O", 0.1972, 0.5812, 0.9931], ["O", 0.0529, 0.7591, 0.0066], ["Ca", 0.9277, 0.7914, 0.654], ["O", 0.937, 0.608, 0.5919], ["Ca", 0.88, 0.44, 0.9258], ["Ta", 0.2112, 0.7318, 0.6165], ["O", 0.3612, 0.264, 0.8175], ["O", 0.0056, 0.5686, 0.8367], ["O", 0.212, 0.1076, 0.7249], ["O", 0.505, 0.5469, 0.738], ["Ta", 0.8102, 0.5343, 0.66], ["Ca", 0.9205, 0.2063, 0.1823], ["O", 0.5873, 0.7442, 0.4288], ["O", 0.1899, 0.939, 0.3194], ["O", 0.7377, 0.6921, 0.6462], ["Ca", 0.4485, 0.3342, 0.9606], ["O", 0.7901, 0.8972, 0.7481], ["O", 0.8574, 0.173, 0.6077], ["O", 0.1601, 0.6017, 0.54], ["O", 0.4902, 0.9559, 0.5157], ["O", 0.8399, 0.5876, 0.0728], ["Ca", 0.3112, 0.499, 0.4615], ["O", 0.3308, 0.379, 0.1281], ["Ca", 0.5064, 0.3376, 0.6719], ["Ca", 0.6125, 0.0531, 0.1232], ["O", 0.246, 0.6571, 0.7691], ["O", 0.5634, 0.7044, 0.9097], ["O", 0.1811, 0.9724, 0.048], ["Ca", 0.0749, 0.4686, 0.6652], ["O", 0.5186, 0.1164, 0.328], ["O", 0.3091, 0.3692, 0.6113], ["Ca", 0.4757, 0.7513, 0.2017], ["O", 0.0232, 0.7925, 0.2794], ["O", 0.9555, 0.3877, 0.1021], ["O", 0.2002, 0.3819, 0.3665], ["O", 0.1231, 0.3329, 0.8108], ["O", 0.0214, 0.0586, 0.4685], ["Ca", 0.6477, 0.301, 0.2407], ["Ta", 0.8108, 0.9783, 0.8852], ["Ca", 0.1325, 0.9664, 0.8509], ["Ta", 0.1205, 0.2618, 0.4174], ["O", 0.4705, 0.3898, 0.3087], ["O", 0.0457, 0.5468, 0.2297], ["O", 0.8192, 0.1537, 0.361], ["O", 0.8051, 0.8898, 0.022], ["O", 0.7029, 0.3897, 0.0412], ["O", 0.4975, 0.9133, 0.0938], ["O", 0.3891, 0.8273, 0.3565], ["O", 0.3316, 0.0537, 0.1622], ["O", 0.72, 0.4806, 0.5482], ["Ca", 0.6761, 0.5799, 0.3759], ["Ca", 0.3509, 0.0041, 0.3739], ["Ca", 0.8118, 0.3224, 0.4786], ["Ta", 0.5996, 0.6612, 0.7544], ["O", 0.5402, 0.2245, 0.0846], ["O", 0.4703, 0.5133, 0.02], ["O", 0.6922, 0.0792, 0.9172], ["O", 0.9543, 0.0353, 0.8533], ["O", 0.75, 0.1776, 0.1202], ["O", 0.0114, 0.0221, 0.2384], ["Ca", 0.3848, 0.2315, 0.2316], ["Ca", 0.3775, 0.6352, 0.9094], ["O", 0.1063, 0.276, 0.5852], ["O", 0.8474, 0.634, 0.3091], ["Ca", 0.1728, 0.697, 0.1621], ["Ta", 0.2413, 0.2641, 0.7234], ["Ta", 0.858, 0.0696, 0.4895], ["Ta", 0.1591, 0.066, 0.1866], ["O", 0.3593, 0.669, 0.5446], ["O", 0.7824, 0.4204, 0.2954], ["O", 0.8435, 0.2616, 0.8938], ["O", 0.2193, 0.1511, 0.3395]]}, "run_times": ["r²SCAN and HSE06 on the channel's crystal in our DFT code (4 atoms): 11 s on 16 vCPUs (Intel Xeon).", "melt, quench and vibrations of the glass with PET-MAD, 6 runs (104 atoms): 1,670 to 2,508 s each on 4 vCPUs (AMD EPYC).", "r²SCAN relaxation of the glass in our DFT code, 6 runs (104 atoms): 257 to 1,081 s each on 16 vCPUs (AMD EPYC, Intel Xeon).", "levels of the glass in our DFT code, once with HSE06 and twice with dielectric-dependent PBE0, 6 runs (104 atoms): 251 to 654 s each on 16 vCPUs (AMD EPYC, Intel Xeon).", "melt and quench of the insulator on the channel with PET-MAD, 10 runs (281 atoms): 1,226 to 1,910 s each on 16 vCPUs (AMD EPYC, Intel Xeon).", "r²SCAN relaxation of the stack in our DFT code, 10 runs (371 atoms): 450 to 1,004 s each on 16 vCPUs (AMD EPYC, Intel Xeon)."]}